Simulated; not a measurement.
{"formula": "K6GeBr8", "space_group": "R-3", "property": "refractive index and optical absorption", "method": {"name": "r²SCAN+rVV10 by independent particles, moved to HSE06's gap, without excitons, local fields, phonons or spin–orbit coupling", "program": "dft", "known_error": "In our tests on 54 crystals with direct gaps over 1.2 eV, it missed the refractive index measured below the gap by 3% on average, while Abbe numbers were about a quarter too high, and absorption near the edge was often only half the measured."}, "notes": ["The onsets rest on HSE06's gap, which is too narrow in such halides, and leave out excitons, which lower a real edge and so take back part of that error. In our tests on five, that gap lay from 1.5 eV under the measured edge of absorption to 0.3 above it.", "Coordinates of k are in the reciprocal axes of the conventional cell.", "The remaining notes are on the crystal's structure and ground state.", "The gap of a halide in r²SCAN+rVV10 is typically 25 to 35% too narrow, by our tests."], "structure": {"cell": {"a": 9.532, "c": 19.017}, "sites": [["K", "18f", 0.0166, 0.4018, 0.9211], ["Ge", "3a", 0, 0, 0], ["Br", "6c", 0, 0, 0.3418], ["Br", "18f", 0.0091, 0.2478, 0.0856]], "relaxed_in": "r²SCAN+rVV10", "starting_structure": "a calculated one from the Alexandria database"}, "values": {"refractive_index_at_long_wavelengths": 1.79, "electronic_permittivity": 3.19, "refractive_index_at_589_nm": 1.84, "birefringence_at_long_wavelengths": 0.002, "birefringence_at_589_nm": 0.003, "abbe_number": 21, "onset_of_direct_absorption_at_1_per_μm_eV": 4.59, "onset_above_band_gap_eV": 0.08, "onset_of_direct_absorption_at_10_per_μm_eV": 4.59, "direct_absorption_at_589_nm_per_μm": 0, "efficiency_of_an_ideal_solar_cell_0.5_μm_thick_by_direct_absorption_percent": 0.0}, "ground_state": {"method": "r²SCAN+rVV10", "program": "dft", "energy_above_hull_meV_per_atom": 38, "magnetic_order": "none"}, "notes_on_the_results": {"notes": ["Every transition is moved up by 0.59 eV, which makes the least direct gap 4.59 eV, as in HSE06. The band gap in HSE06 is 4.51 eV, and without phonons nothing is absorbed between the two.", "The transition across r²SCAN+rVV10's least direct gap, at the zone-boundary point k = (0.5, 0, 0.5), is allowed: its Kane energy 2|p|²/m is 1.30 eV, as a mean over polarisations (1.9 across c and 0.07 along c).", "The polarisations' onsets lie close together: their spread, from where one reaches 1 per μm to where all do, is 0.01 eV.", "Up to 12 eV, the mean ε₂, smoothed by 0.1 eV, has peaks of 5.6 at 4.8 eV, 6.0 at 6.2 eV and 4.3 at 9.0 eV."]}, "run_times": {"this_property": ["HSE06 single point with band energies (15 atoms, 16 k-points, bands at 2 k-points): 15 s on 16 vCPUs (AMD EPYC).", "r²SCAN+rVV10 single point with independent-particle optics (15 atoms, 50 k-points, 148 bands, k·p interpolation between the k-points): 81 s on 4 vCPUs (Intel Xeon).", "r²SCAN+rVV10 single point with independent-particle optics (15 atoms, 50 k-points, 1 k-point for the optics, 41 empty bands): 44 s on 4 vCPUs (Intel Xeon).", "Together these used 12 vCPU-minutes."]}}